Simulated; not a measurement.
{"formula": "Ca2ScNbO6", "space_group": "C2/m", "property": "effective masses", "method": {"name": "r²SCAN without spin–orbit coupling or phonons, as the bare bands' conductivity masses, averaged over each edge's carriers at 300 K", "program": "The DFT code and BoltzTraP2 26.3.1", "known_error": "In our tests against HSE06 with spin–orbit coupling, r²SCAN's mean masses were 8% off for the electrons of 12 semiconductors and 13% off for the holes of nine, which were mostly too light."}, "notes": ["A carrier's mass is the harmonic mean over directions.", "The distance to the next band is the least at one k-point, among the states within 0.1 eV of the edge.", "Coordinates of k are in the reciprocal axes of the conventional cell.", "The remaining notes are on the crystal's structure and ground state.", "In a wide-gap oxide of Ti, V, Nb, Ta, Mo or W, the gap in r²SCAN is typically 0 to 15% below the measured edge of absorption, by our tests."], "caution": "The crystal's structure or ground state is in some doubt; see the notes after the results.", "structure": {"cell": {"a": 9.614, "b": 5.618, "c": 5.579, "beta": 125.16}, "sites": [["Ca", "4i", 0.2494, 0, 0.7284], ["Sc", "2a", 0, 0, 0], ["Nb", "2d", 0, 0.5, 0.5], ["O", "4i", 0.2585, 0, 0.1526], ["O", "8j", 0.0588, 0.2546, 0.316]], "relaxed_in": "r²SCAN", "starting_structure": "a calculated one from the Alexandria database"}, "values": {"electron_mass_mₑ": 0.9, "electron_masses_by_direction_mₑ": {"along b": 0.53, "along c": 0.78, "normal to the bc plane": 5.8}, "electron_density_of_states_mass_mₑ": 1.2, "effective_density_of_conduction_states_at_300_K_per_cm3": 3.4e+19, "conduction_bottom_at": "Γ", "distance_to_the_next_conduction_band_eV": 0.2, "hole_mass_mₑ": 2.3, "hole_masses_by_direction_mₑ": {"along c": 1.5, "along b": 1.7, "normal to the bc plane": 17}, "hole_density_of_states_mass_mₑ": 4.1, "effective_density_of_valence_states_at_300_K_per_cm3": 2.1e+20, "valence_top_at": "zone-boundary point k = (1, 0, 0)", "distance_to_the_next_valence_band_eV": 0.02}, "ground_state": {"method": "r²SCAN", "program": "dft", "energy_above_hull_meV_per_atom": 23, "magnetic_order": "none"}, "notes_on_the_results": {"notes": ["The remaining notes are on the crystal's structure and ground state.", "The crystal lies 23 meV per atom above another structure of this formula, one from the Materials Project in space group P2_1/c."]}, "run_times": {"this_property": ["r²SCAN single point with band energies (10 atoms, 4×4×4 k-mesh, bands at 121 k-points): 12 s on 4 vCPUs (AMD EPYC).", "r²SCAN single point with band energies, 4 runs (10 atoms, 4×4×4 k-mesh): from 7 s (bands at 287 k-points) to 9 s (bands at 320 k-points) on 16 vCPUs (AMD EPYC), summing to 32 s.", "BoltzTraP2, band interpolation and Boltzmann transport (10 atoms, 8 bands, 640 irreducible k-points): 11 s on 4 vCPUs (Intel Xeon).", "Together these used 10 vCPU-minutes."]}}